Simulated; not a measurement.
{"material": "amorphous Si₇₆B₂₄ oxide", "family": "silicate glasses and oxynitrides", "design": {"base": "Si", "second": "B", "second_percent": 24, "third": null, "third_percent": 0, "fourth": null, "fourth_percent": 0, "nitrogen": 0}, "nominal_atomic_percent": {"B": 8.33, "O": 65.28, "Si": 26.39}, "method": "The learned potential PET-MAD-S 1.6 cooled 6 melts of about 98 atoms (starting temperature 4500 K) at 120 K/ps, with its pressure corrected to DFT's, to 45% of their starting temperature, and then to 300 K in a few ps. r²SCAN+rVV10 then relaxed each glass's atoms and volume at 0 K. Springs kept the hot anions from pairing. So fast a quench leaves more disorder than a real glass has, and the composition may really crystallise or unmix. VASP then calculated the cells in r²SCAN+rVV10 at one k-point, without spin. A cell counts as relaxed if no force is over 0.15 eV/Å. A learned potential proposes how the ions follow a strain or a field, and directions in which it slides are pinned. That can leave one cell's modulus a fifth too high. The moduli are Voigt's averages, an upper bound. Neighbours are counted within 1.32 times the cation's usual distance to its three nearest anions, and their means are over the cations. The mean bond length averages each kind of bond's median. The formation energy is from the elements' crystals and molecules, whose runs had their own cutoff and k-meshes, with no correction. The electrons' responses are plain r²SCAN's. The spectrum is of independent electrons on a finer mesh, with the empty bands raised by HSE06's shift. Tauc's line is fitted where α is 30,000 to 200,000 per cm, and no gap is given where it ends well below the cells' lowest transitions. The index is at 633 nm, from ε∞ in a finite field, with that spectrum's dispersion.", "check_against_measurements": {"summary": "Against measurements on dense films and bulk glasses of oxides and oxynitrides, this method's mean error, and its root-mean-square error in a change, were: density 1% low and 5% (45 cases); Young's modulus 18% low and 21% (29 cases); index 1% high and 3% (34 cases); dielectric constant κ 3% low and 37% (76 cases); Tauc gap 13% low and 23% (31 cases, and 1 with no value). Over amorphous materials of all sorts, they were 1% high and 2% for 50 bond lengths, and 1% high and 13% for 53 coordination numbers. No formation energy or thermal conductivity was compared.", "properties": {"density": {"bar": "met", "least_change_taken_as_resolved": "12%"}, "Young's modulus": {"bar": "missed, with an error in a change of 21% (23% among films), against a bar of 11% and 64% for predicting no change", "least_change_taken_as_resolved": "26%"}, "refractive index": {"bar": "missed, with an error in a change of 4.1% among films, against a bar of 3.5% and 19% for predicting no change", "least_change_taken_as_resolved": "7%"}, "dielectric constant κ": {"bar": "missed, with an error in a change of 37% (45% among films), against a bar of 15% and 90% for predicting no change", "least_change_taken_as_resolved": "45%"}, "Tauc gap": {"bar": "missed, with an error in a change of 23%, against a bar of 9% and 39% for predicting no change", "least_change_taken_as_resolved": "26%"}, "mean bond length": {"bar": "missed, with an error in a change of 2.7% among films, against a bar of 2% and 22% for predicting no change", "least_change_taken_as_resolved": "4%"}, "mean coordination number": {"bar": "missed, with an error in a change of 13% (15% among films), against a bar of 10% and 69% for predicting no change", "least_change_taken_as_resolved": "17%"}}}, "density_g_per_cm3": {"mean": 2.165, "standard_error": 0.043, "cells": 6}, "youngs_modulus_gpa": {"mean": 59.355, "standard_error": 5.239, "cells": 6}, "refractive_index": {"mean": 1.467, "standard_error": 0.013, "cells": 4}, "static_dielectric_constant": {"mean": 3.742, "standard_error": 0.129, "cells": 4}, "tauc_gap_ev": {"mean": 8.233, "standard_error": 0.142, "cells": 4}, "mean_coordination": {"mean": 3.765, "standard_error": 0.008, "cells": 6}, "mean_bond_length_angstrom": {"mean": 1.573, "standard_error": 0.001, "cells": 6}, "formation_energy_ev_per_atom": {"mean": -2.867, "standard_error": 0.009, "cells": 6}, "reuss_lower_bound_on_youngs_modulus_gpa": 50.69, "neighbours": {"B": {"O": {"number": 3.0, "median_distance_angstrom": 1.368}}, "O": {"B": {"number": 0.375, "median_distance_angstrom": 1.368}, "Si": {"number": 1.625, "median_distance_angstrom": 1.62}}, "Si": {"O": {"number": 4.0, "median_distance_angstrom": 1.62}}}, "spectrum": {"note": "Near and below the gap it includes the defect states that so fast a quench leaves.", "photon_energy_ev": [7.2, 7.7, 8.2, 8.7, 9.2, 9.7, 10.2, 10.7, 11.2], "epsilon_2": [0.003, 0.012, 0.039, 0.106, 0.301, 0.723, 1.172, 1.448, 1.763]}, "notes_on_the_results": {"remarks": ["HSE06's highest filled and lowest empty levels at Γ, which may be a defect's, lie 7.46, 6.48, 7.41, 7.27 eV apart in the cells. It puts the six levels on each side of the gap 1.14 eV further apart, on average, than r²SCAN does.", "Tauc's line is fitted to the cells' mean r²SCAN spectrum of independent electrons, raised by that much, where α is 30,000 to 200,000 cm⁻¹. α first reaches 10,000 cm⁻¹ at 8.25 eV and 100,000 cm⁻¹ at 9.35 eV.", "The cells' own indices are 1.472, 1.488, 1.479, 1.430, and those cells' mean density is 2.174 g/cm³."]}, "run_times": ["melt and quench on the learned potential PET-MAD-S 1.6, 6 runs (98 atoms): 2,999 to 7,248 s each on 4 vCPUs (AMD EPYC, Intel Xeon).", "r²SCAN+rVV10 relaxation in VASP, 6 runs (98 atoms): 194 to 592 s each on 16 vCPUs (AMD EPYC, Intel Xeon).", "r²SCAN response to a field in VASP, 4 runs (98 atoms): 731 to 890 s each on 16 vCPUs (Intel Xeon).", "r²SCAN response to a field in VASP (again, by damped steps, as the Born charges had missed their sum rule), 2 runs (98 atoms): 1,344 to 1,503 s each on 16 vCPUs (AMD EPYC, Intel Xeon).", "r²SCAN+rVV10 force constants in VASP, 4 runs (98 atoms): 401 to 591 s each on 16 vCPUs (AMD EPYC, Intel Xeon).", "r²SCAN+rVV10 elastic constants in VASP, 6 runs (98 atoms): 582 to 1,104 s each on 16 vCPUs (AMD EPYC, Intel Xeon).", "HSE06 levels in VASP, 4 runs (98 atoms): 85 to 225 s each on 16 vCPUs (AMD EPYC).", "r²SCAN optical spectrum in VASP, 4 runs (98 atoms): 361 to 467 s each on 16 vCPUs (AMD EPYC, Intel Xeon)."]}